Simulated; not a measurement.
{"formula": "BiMgFeO5", "space_group": "P2_1/c", "property": "magnetic ground state among collinear orders", "method": {"name": "r²SCAN+U (U = 2.5 eV on Fe)", "program": "dft", "known_error": "On oxides and halides with a U in our tests, it told rightly whether a magnet has a net moment or is an antiferromagnet in 158 of 184, missed measured ordered moments by 0.3 μB on average, and gave an order to 10 of 11 that really have none. Its competing phases and elements may have used any of our builds. Put on one zero, their energies agreed within 0.13 meV per atom in nine of ten, but about one magnetic run in fifty ended in another state."}, "notes": ["The moments are spins alone, and a site's is that within a sphere whose radius is about 0.4 of its atom's shortest bond.", "A label such as O1 counts that element's sites, in the structure's order.", "The values with spin–orbit coupling rest on a further run, with no atom moved and the spins started along c. All the others leave it out.", "In our tests on oxides, the gap in r²SCAN with a U missed measured ones by 0.5 eV on average, and was about as often too wide as too narrow."], "caution": "Some of these results are doubtful; see the notes after them.", "values": {"magnetic_order": "antiferromagnetic", "kind_of_order_is_decided_in_this_method": true, "net_moment_μB_per_formula_unit": 0.0, "site_moments_μB": {"Fe": [3.85, -3.85], "O1": [0.16, -0.16], "O2": [0.12, -0.12], "O4": [0.14, -0.14], "O5": [0.13, -0.13]}, "with_spin_orbit": {"sizes_of_spin_moments_μB": {"Fe": 3.85, "O": {"from": 0.0, "to": 0.16}}}, "without_it_on_the_same_k_points": {"sizes_of_spin_moments_μB": {"Fe": 3.85, "O": {"from": 0.0, "to": 0.16}}}, "list_of_orders": [{"order": "the ground state's order (spins opposed in none of the Fe–Fe pairs at 3.10 Å, all at 4.32 Å and all at 5.01 Å)", "energy_meV_per_magnetic_atom": -4.9}, {"order": "spins opposed in none of the Fe–Fe pairs at 3.10 Å, none at 4.32 Å and all at 5.01 Å", "energy_meV_per_magnetic_atom": -3.9}, {"order": "spins opposed in none of the Fe–Fe pairs at 3.10 Å, all at 4.32 Å and half at 5.01 Å", "energy_meV_per_magnetic_atom": -3.6}, {"order": "spins opposed in none of the Fe–Fe pairs at 3.10 Å, none at 4.32 Å and half at 5.01 Å", "energy_meV_per_magnetic_atom": -3.1}, {"order": "spins opposed in all of the Fe–Fe pairs at 3.10 Å, all at 4.32 Å and half at 5.01 Å", "energy_meV_per_magnetic_atom": -1.6}, {"order": "parallel spins", "energy_meV_per_magnetic_atom": 0}]}, "structure": {"cell": {"a": 5.295, "b": 10.345, "c": 8.34, "beta": 110.42}, "sites": [["Bi", "4e", 0.0363, 0.1032, 0.158], ["Mg", "4e", 0.462, 0.0892, 0.8337], ["Fe", "4e", 0.1398, 0.6155, 0.9469], ["O", "4e", 0.1503, 0.5458, 0.1634], ["O", "4e", 0.1858, 0.2121, 0.6947], ["O", "4e", 0.24, 0.0433, 0.99], ["O", "4e", 0.2869, 0.7153, 0.5016], ["O", "4e", 0.3174, 0.5288, 0.8139]], "relaxed_in": "r²SCAN+U (U = 2.5 eV on Fe)", "starting_structure": "a calculated one from the Materials Project"}, "ground_state": {"method": "r²SCAN+U", "program": "dft", "energy_above_hull_meV_per_atom": 92}, "notes_on_the_results": {"notes": ["By their coarse meshes of k-points, the list's energies can be several meV off.", "Spins are parallel out to 3.10 Å, and opposed in all of the Fe–Fe pairs at 4.32 Å and in all at 5.01 Å. The spins form alternating (102) layers, 2.7 Å apart.", "This is the lowest state found from 14 collinear starts. The list's distances and energies, per Fe, are from rougher runs with fewer k-points, on the structure relaxed from parallel spins. With the full k-points, and relaxed only where that promised a gain, this state lies 4.9 meV per Fe below parallel spins. Relaxing this order promised next to no gain, so its structure is the one to which the parallel start relaxed. The list leaves out further states, from −1.4 up."]}}